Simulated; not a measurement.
{"formula": "KNaPrTaO5", "space_group": "P4/nmm", "property": "lattice thermal conductivity", "of": {"temperature_K": 600}, "method": {"name": "the phonons' Boltzmann equation with three-phonon, four-phonon and isotope scattering, and wave-like tunnelling between branches, on forces from r²SCAN", "program": "Our DFT code, phono3py 4.13 and FourPhonon 1.3, with our own scripts for the force constants", "known_error": "In our tests near 300 K, some in PBEsol, crystals that were too anharmonic for this method or had imaginary modes came out at 0.3 to 4 times the measured value."}, "notes": ["The crystal is taken as perfectly ordered, and any mixing of its elements on one kind of site, as in a solid solution, would usually lower the conductivity, and greatly if their masses differ widely.", "An element's sites are numbered in the order in which the structure lists them.", "Wavevectors q are in the reciprocal axes of the conventional cell.", "Our tests of these vibrations against measurement had no crystal with a partly filled 4f shell in the core.", "The values leave out spin–orbit coupling.", "The remaining notes are on the crystal's structure and ground state.", "Pr is calculated as trivalent, with its 4f electrons held in the core, so their moment and levels are left out. Its PAW file is pslibrary's, regenerated with an added f projector that was set by agreement with VASP.", "Pr's filled 4f level can really lie above the anions' bands, and narrow the gap greatly.", "The gap in r²SCAN is usually too narrow, unless a real 4f level lies inside it.", "The ground state's values with spin–orbit coupling are our DFT code's without it, plus the changes that VASP finds in r²SCAN, since our DFT code can't add it with our PAW files that hold 4f electrons in the core."], "caution": "Some of these results are doubtful; see the notes after them.", "values": {"conductivity_W_per_m_K": null}, "structure": {"origin_choice": 2, "cell": {"a": 5.771, "c": 8.261}, "sites": [["K", "2a", 0.75, 0.25, 0], ["Na", "2c", 0.25, 0.25, 0.2406], ["Pr", "2b", 0.75, 0.25, 0.5], ["Ta", "2c", 0.25, 0.25, 0.7447], ["O", "2c", 0.25, 0.25, 0.9672], ["O", "8j", 0.0209, 0.0209, 0.6745]], "relaxed_in": "r²SCAN", "starting_structure": "a calculated one from the Materials Project"}, "ground_state": {"method": "r²SCAN", "program": "our DFT code", "energy_above_hull_meV_per_atom": 0, "magnetic_order_without_4f_moments": "none"}, "notes_on_the_results": {"notes": ["The conductivity isn't settled, since at 600 K the calculated widths of its phonons are on average 9.3% of their frequencies, and we trust this perturbation theory only up to 8%. Without four-phonon scattering, whose calculated rates are unsure once they are so high, the mean width would be 6.1%. The fitted force constants give no imaginary phonon.", "The solution itself came to 1.54 W/(m K), as a mean over directions. That and the figures below may be far off, and count as no values. In our tests, crystals that were too anharmonic mostly came out at 0.4 to 0.9 times their measured conductivities, but CuI at 4 times. The force constants were fitted to the forces in 66 randomly displaced supercells, with Born charges found by perturbation theory in our DFT code with r²SCAN.", "By direction, the solution came to 1.71 W/(m K) in the plane of a and b, and 1.19 along c.", "The heat capacity is 2.55 MJ/(m³ K). In displacements as large as classical thermal motion's, the cubic forces are 22% of the harmonic ones. The strongest bonds set that figure, which says little of a loosely held atom. Over all the modes, most of which carry little heat, the phonons' widths are on average 9.3% of their frequencies, and would be 6.1% without four-phonon scattering. Four-phonon collisions make 19% of the scattering of those that carry the heat.", "Half of the heat is carried by phonons below 47 cm⁻¹, and nine tenths below 376, in a spectrum that reaches 851 and whose widest gap runs from 755 to 817. Half is carried by free paths of over 11 nm, in modes that hold 0.56% of the heat capacity. Half is carried by phonons that are faster than 2.3 km/s, and half by those that live longer than 4.1 ps. These medians follow whichever modes still carry the heat, so more scattering can raise them.", "By frequency, in steps of 100 cm⁻¹ from zero, the shares of the heat are 74, 8, 4, 5, 2 and 2%, with 4% above 600. By branch, counted from the lowest at each wavevector, the first 6 carry 20, 23, 20, 2, 6 and 3%, and the other 48 together 27%.", "These are the 8 modes with the largest shares of the heat on this mesh of 405 wavevectors, each with its number of equivalent wavevectors, its frequency, speed and lifetime, and their joint share: branch 3 at q = (1/9, 0, 0), ×4, 36 cm⁻¹, 5.5 km/s, 10 ps, 6.8%; branch 2 at q = (1/9, 0, 0), ×4, 16 cm⁻¹, 2.4 km/s, 34 ps, 4.7%; branch 3 at q = (1/9, 0, 1/5), ×8, 47 cm⁻¹, 4.2 km/s, 5.0 ps, 4.3%; branch 2 at q = (1/9, 0, 1/5), ×8, 30 cm⁻¹, 2.7 km/s, 9.5 ps, 3.2%; branch 1 at q = (1/9, 0, 0), ×4, 14 cm⁻¹, 2.2 km/s, 27 ps, 3.1%; branch 1 at q = (1/9, 0, 1/5), ×8, 24 cm⁻¹, 2.3 km/s, 12 ps, 2.9%; branch 3 at q = (0, 0, 1/5), ×2, 37 cm⁻¹, 4.3 km/s, 9.7 ps, 2.8%; branch 2 at q = (1/9, 1/9, 1/5), ×8, 37 cm⁻¹, 3.0 km/s, 7.5 ps, 2.7%. The modes nearest Γ also stand for the longer waves that the mesh misses, so their shares, and those of the lowest frequencies, depend on the mesh. The four-phonon rates are sampled at random, so the lifetime and share of a mode that is scattered mostly that way can be far off.", "It would be 23% higher without four-phonon scattering, the same with one isotope of each element, and the same by relaxation times. Tunnelling between modes gives 31% of it, or 0.47 W/(m K), which is left out of the shares of the heat above. Our own correction for the longest sound waves, which phono3py's mesh samples poorly, gives 11% of the conductivity. In grains of 100 nm, whose walls scatter every phonon, it is 1.36 W/(m K), or 88% as much. That includes 0.47 W/(m K) of tunnelling, which was calculated again with the walls' scattering added to the modes' widths. Of the heat in those grains, tunnelling aside, half is carried below 53 cm⁻¹ and nine tenths below 412, and the lowest three branches carry 56%. With tunnelling, the conductivity within such a grain is 1.51 W/(m K) along a, 1.51 along b and 1.04 along c. Tunnelling isn't calculated again for the mean values without four-phonon scattering and with one isotope of each element, but is held at 0.47 W/(m K).", "By the fitted force constants, the lowest optical mode at Γ is 67 cm⁻¹, moving the atoms mostly along c, with 90% of its kinetic energy on K; and the lowest mode of the waves that double the cell, at M, is 36 cm⁻¹, moving the atoms mostly along c, with 61% of its kinetic energy on K, 17% on O (12% on O2) and 12% on Ta. Under 40 cm⁻¹ the fit can be off by tens of cm⁻¹, and can hide a weak instability. A mode can be low because its atoms are heavy, so these shares needn't show which atom is held most loosely.", "At 600 K its phonons are strongly damped. Heat then also shifts their frequencies, which is left out, and can change the value by a third or more. The 4f levels of Pr, which scatter phonons and hold heat in a real crystal, are left out.", "A separate calculation of its harmonic spectrum, by frozen waves, found no imaginary mode at its own wavevectors."]}, "run_times": {"this_property": ["Drawing of randomly displaced supercells: 1 s on 4 vCPUs (AMD EPYC).", "Our DFT code, r²SCAN single point, 70 runs: from 7 s (72 atoms, 4 k-points) to 31 s (90 atoms, 6 k-points) on 16 vCPUs (AMD EPYC), summing to 19 min.", "Our DFT code, r²SCAN DFPT permittivity and Born charges with their ground state (18 atoms, 36 k-points): 51 s on 16 vCPUs (AMD EPYC).", "phono3py and FourPhonon, phonon Boltzmann transport with three-phonon scattering and randomly sampled four-phonon processes, after a fit of force constants to given forces (18 atoms, 405 three-phonon q-points): 2.2 min on 16 vCPUs (Intel Xeon).", "Together these used 5.9 vCPU-hours."]}}